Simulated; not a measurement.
{"formula": "V2C", "space_group": "Pbcn", "property": "surface energy and work function", "of": {"face": "(0 1 0)", "termination": "V2C, with V2C at 1.49 Å beneath it as cut"}, "method": {"name": "r²SCAN on a slab", "program": "dft", "known_error": "In our r²SCAN tests, work functions were 0.2 eV too low on average and up to 0.7 (37 faces of 16 crystals), and five elements' mean surface energies within 21% of measurement; compounds' are untested."}, "notes": ["The surface stress is rough: in our test on one face of a metal, it went from 0.8 to 1.9 N/m with the mesh and the thickness.", "The cut breaks 53.2 V–V (2.68 to 2.87 Å) and 17.7 V–C (2.01 Å) bonds per nm², for the two new faces together.", "The slab is bare and stoichiometric. A learned potential (PET-OMat) chose its cut and starting positions, from which r²SCAN relaxed it. A reconstruction may have been missed, and no other thickness was tried.", "The remaining notes are on the crystal's structure and ground state.", "A real form can lie above another if it is made at high pressure or temperature. DFT can also misrank two forms, as r²SCAN puts rutile above anatase, and hcp Co above bcc."], "caution": "The crystal's structure or ground state is in some doubt; see the notes after the results.", "structure": {"cell": {"a": 4.511, "b": 5.738, "c": 5.002}, "sites": [["V", "8d", 0.2427, 0.1169, 0.0758], ["C", "4c", 0, 0.3746, 0.25]], "relaxed_in": "r²SCAN", "starting_structure": "a measured one from the Crystallography Open Database", "slab": {"atoms": 24, "thickness_A": 11.5, "surface_cell": {"a": 4.51, "b": 5.0, "gamma": 90.0}}}, "values": {"surface_energy_J_per_m2": 3.52, "work_function_eV": 3.67, "tensile_surface_stress_averaged_over_directions_N_per_m": -0.7, "outer_atoms_move_out_from_slab_middle_A": {"C": 0.01, "V": -0.21}}, "ground_state": {"method": "r²SCAN", "program": "dft", "energy_above_hull_meV_per_atom": 9, "magnetic_order": "none"}, "notes_on_the_results": {"notes": ["Another cut of this face gives 3.58 J/m².", "The remaining notes are on the crystal's structure and ground state.", "The crystal lies 9 meV per atom above another structure of this formula, one built by analogy with a form of Nb₂C, in space group Pnma."]}, "run_times": {"this_property": ["The learned potential PET-OMat, first guess at the structure, which DFT may not use (12 atoms): 10 s on 4 vCPUs (AMD EPYC).", "The learned potential PET-OMat, screening and relaxations of candidate slabs, 3 runs (at most 112 atoms): from 56 s (1 face) to 4.4 min (14 faces) on 16 vCPUs, summing to 6.3 min.", "r²SCAN relaxation in a fixed cell, 4 runs (cell with vacuum): from 27 s (24 atoms, 64 k-points, 6 steps) to 76 s (48 atoms, 30 k-points, 6 steps) on 16 vCPUs (AMD EPYC), summing to 2.9 min.", "r²SCAN single point, 7 runs: from 11 s (12 atoms, 1,584 k-points) to 65 s (48 atoms, 72 k-points, cell with vacuum) on 16 vCPUs, summing to 4.1 min.", "Together these used 3.5 vCPU-hours.", "These runs were for 4 cuts of its faces together."]}}